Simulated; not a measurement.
{"formula": "HgS", "space_group": "P3_221", "property": "point defect", "of": {"defect": "interstitial Hg"}, "method": {"name": "HSE06 supercell at one k-point, with the atoms relaxed from where r²SCAN+rVV10 left them after a search in PBEsol, and corrected for its size, with r²SCAN+rVV10's changes of energy in a larger supercell of 144 atoms", "program": "VASP 6.6.1, with our DFT code for the band gap and the permittivities, and pydefect 0.10.1 for the correction", "known_error": "This sort of defect wasn't checked systematically, but donors' levels deeper than 0.1 eV were 0.3 eV from measured ones on average, and anion vacancies' 0.5 eV; those tests had no larger supercell and no relaxation in the hybrid."}, "notes": ["Charges from +2 to −2 were calculated, in a supercell of 54 atoms whose images lie 12.0 Å apart. There, at one mean-value k-point, away from Γ, VASP relaxed twelve defect structures with PBEsol, and then, with r²SCAN+rVV10, the best at each charge that the defect held. A relaxation stops, often at its first step in the second functional, once it is predicted to gain under 4 meV more in the first or 8 meV in the second, and that gain is counted. One that runs out of steps may have up to 50 meV left. The size correction (after Kumagai and Oba) uses a static permittivity of 15 to 21 by axis.", "Each charge's spin was chosen in PBEsol, at a k-point that splits degenerate levels, so a higher one may be the true one. Only the nearest neighbours are listed, so longer bonds may be left out.", "The remaining notes are on the crystal's structure and ground state.", "The gap in r²SCAN+rVV10 is typically 20 to 30% too narrow, by our tests."], "caution": "Some of these results are doubtful; see the notes after them.", "values": {"host_band_gap_eV": 2.3, "stable_charges": null, "transition_levels": [{"charges": "+2/0", "above_valence_band_eV": null, "below_conduction_band_eV": null}, {"charges": "0/-2", "above_valence_band_eV": null, "below_conduction_band_eV": null}]}, "structure": {"cell": {"a": 4.161, "c": 9.534}, "sites": [["Hg", "3a", 0.2768, 0, "2/3"], ["S", "3b", 0.5076, 0, "1/6"]], "relaxed_in": "r²SCAN+rVV10", "starting_structure": "a measured one from the Crystallography Open Database"}, "ground_state": {"method": "r²SCAN+rVV10", "program": "our DFT code", "energy_above_hull_meV_per_atom": 0, "magnetic_order": "none"}, "notes_on_the_results": {"notes": ["VASP then relaxed the perfect cell and five of the defect's structures in HSE06, on the same lattice but without dispersion forces. The perfect cell's atoms moved by up to 0.03 Å, which gained 0.07 eV, and the defect's structures were given the same moves beforehand. The valence-band top is the perfect cell's highest level, moved by r²SCAN's step from its k-point to the true top. The gap of 2.30 eV is HSE06's by our DFT code on r²SCAN's structure, plus the 0.09 eV by which relaxing widened it at the cell's k-point. These values leave out spin–orbit coupling, which narrows the ground state's gap by 0.02 eV.", "With r²SCAN+rVV10, VASP also relaxed the states that are stable or nearly so in a larger supercell, of 144 atoms whose images lie 15.7 Å apart, and corrected them likewise. That changed their energies by +0.26 eV at +2, +0.06 eV at 0, +0.15 eV at −1 and +0.23 eV at −2. HSE06 wasn't run in that cell, and its energies at those charges are given the same changes.", "As the Fermi level rises through the gap, the defect's charge seems to go from +2 to 0, then −2. (+2/0) isn't settled: at a charge of +1, the search for a trapped electron found only one that has at most a quarter of its orbital on any one atom, and whose depth this method can't give. Such a carrier can still be a small polaron that one atom shares with its neighbours. By r²SCAN or r²SCAN+rVV10, with the self-interaction taken out, most that we examined had over two thirds of their orbital on seven atoms. Whatever that state's energy, the charges +2 and 0 cross 1.57 eV above the valence-band top and 0.74 eV below the conduction-band bottom. The charge of 0 may not be stable at all, since the state at a charge of +1 may lie lower. (0/−2) isn't settled, and came out 2.11 eV above the valence-band top and 0.20 eV below the conduction-band bottom. It takes more than one electron at once, but there the charge −1 lies 0.03 eV higher, so near that a negative U isn't shown.", "Counting from the valence-band top, the study from r²SCAN+rVV10's energies, in HSE06's gap of 2.21 eV on r²SCAN's structure, has (+2/0) unsettled at 1.40 eV; (0/−1) at 1.98 eV; (−1/−2) at 1.99 eV. Not all of that study's levels are settled.", "At a charge of +2, it has 2 S at 2.36 Å, and one Hg atom has moved 1.4 Å away from it. At a charge of 0, it has 2 Hg at 2.71 to 2.88 Å and 4 S at 2.75 to 3.18 Å, and one Hg atom has moved 1.0 Å away from it. At a charge of −2, it has 3 Hg at 2.77 to 3.29 Å and 4 S at 2.89 to 3.12 Å, and one Hg atom has moved 1.3 Å away from it.", "The defect's own relaxation in HSE06 gained 0.02 eV at +2, 0.01 eV at 0, 0.02 eV at −1 and 0.01 eV at −2.", "The following capture's numbers are only for information, and aren't settled, since one of its two states isn't counted as stable. At a charge of −2 the defect can capture a hole from the valence-band top, which frees 2.08 eV. The atoms then move, by 6.1 amu^½ Å in mass-weighted distance, and give 0.39 eV to phonons, so the emission peaks at 1.68 eV. Of that relaxation, 0.14 eV is the correction for the cell's size, mostly for the ions' polarisation beyond it. The motion and its forces are only those within the cell. By the forces that set off that motion, the phonons' mean energy is 18 meV, and so the Huang–Rhys factor is 22. That makes the band 0.20 eV wide at half its height in the cold, and 0.34 eV at 300 K. The two states' parabolas cross 1.8 eV up, which is the classical barrier to capture without light. Any error in HSE06's gap passes into these energies. This capture is at the level (−1/−2), 2.08 eV above the valence-band top and 0.22 eV below the conduction-band bottom. That isn't among the levels above, since the state at a charge of −1 misses being stable by 0.03 eV where it comes nearest. In that state, with one unpaired electron and 36% of the atoms' spin on one Hg, it has 2 Hg at 2.73 to 2.89 Å and 4 S at 2.81 to 3.12 Å, and one Hg atom has moved 1.2 Å away from it.", "That near the conduction-band bottom, and at so high a charge, (0/−2) may not lie in the gap at all, given the error of the correction for the cell's size.", "These further numbers aren't settled. A state at a charge of +1 isn't counted, since a carrier is held only weakly or loosely, and a distortion that wasn't calculated might trap it. If it is counted, then by HSE06's own states, at +2, +1, 0, −1 and −2, (+2/+1) lies 0.76 eV below the conduction-band bottom, and (+1/0) lies 0.71 eV below the conduction-band bottom."]}, "run_times": {"this_property": ["Our DFT code, r²SCAN single point, 2 runs (6 atoms): 6 s (72 k-points) and 11 s (300 k-points) on 4 vCPUs (AMD EPYC).", "Our DFT code, r²SCAN single point with band energies, 4 runs (6 atoms): from 6 s (72 k-points, bands at 12 k-points) to 11 s (72 k-points, bands at 69 k-points) on 4 vCPUs (AMD EPYC), summing to 30 s.", "Our DFT code, HSE06 single point with band energies (6 atoms, 72 k-points, bands at 2 k-points): 20 s on 16 vCPUs (AMD EPYC).", "Our DFT code, r²SCAN DFPT Γ-point phonons, permittivity and Born charges with their ground state (6 atoms, 144 k-points, further k-points of its own for the field's response): 19 s on 16 vCPUs (AMD EPYC).", "pydefect, finite-size charge corrections, 29 runs: 2 to 3 s each on 4 vCPUs, summing to 65 s.", "Its runs, timed or not, include those on the perfect crystal, and the semilocal search for the defect's structures."]}}